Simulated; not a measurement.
{"formula": "CrO(PO4)", "space_group": "P4/n", "property": "one free layer's structure and bands, and the energy to peel it off the crystal", "method": {"name": "r²SCAN+U+rVV10 (U = 1 eV on Cr), with HSE06 for the gap that is marked so", "program": "dft", "known_error": "Layers with moments or a Hubbard U are all but untested against measurement, and in our tests of r²SCAN+rVV10 on others its exfoliation energies lay within the wide scatter of measurements for three crystals and 35% under the one measurement for a fourth, the gaps of 11 monolayers were on average a fifth narrower than tunnelling spectra give on a substrate (which itself narrows them), and the ionisation energies of three dichalcogenides were within 0.15 eV of the usual values on a substrate, so that with the narrow gaps their affinities came out 0.4 to 0.6 eV too large, while wide-gap BN's ionisation energy was 1.5 eV too small. Those tests were all without HSE06."}, "notes": ["Energies are for each Å² that the layer has in the crystal.", "Here k is in the reciprocal vectors of the layer's cell.", "The layer's gap and levels depend on the Hubbard U, and on the program: in our tests on three such layers, two programs' gaps differed by 0.03 to 0.5 eV.", "The layer's values leave out spin–orbit coupling.", "The free layer keeps the order of spins that it has within the crystal, and no other was tried.", "The shortest contact between the crystal's layers is O–O.", "The layer was relaxed with about 14 Å of vacuum between its images, keeping its symmetry, and wasn't tested for distortions or unstable vibrations. Its cell is converged to about 0.3% by its stress, with any steps made between relaxations in fixed cells.", "The space group and the ground state are the bulk crystal's, as are the sizes of the errors in the later notes, though their warnings about the method hold for the layer too.", "The remaining notes are on the crystal's structure and ground state.", "In our tests on oxides, the gap in r²SCAN with a U missed measured ones by 0.5 eV on average, and was about as often too wide as too narrow.", "r²SCAN+U+rVV10 can choose the wrong magnetic order, or give one to a crystal that really has none."], "caution": "Some of these results are doubtful; see the notes after them.", "values": {"exfoliation_energy_meV_per_Å2": 24.7, "exfoliation_energy_meV_per_atom": 61, "layer_band_gap_eV": 2.19, "layer_gap_is_direct": null, "layer_least_direct_gap_within_one_spin_eV": 2.2, "layer_least_direct_gap_at": "M", "layer_band_gap_hse06_eV": 3.77, "layer_ionisation_energy_eV": 7.89, "layer_electron_affinity_eV": 5.7, "layer_magnetic_order": "ferromagnetic", "layer_net_moment_μB_per_formula_unit": 1.0, "layer_thickness_between_outermost_nuclei_Å": 5.84, "layer_strain_when_freed_percent": -1.6, "layer_spacing_in_the_crystal_Å": 4.44, "shortest_contact_between_layers_Å": 2.86}, "structure": {"free_layer": {"layer_group_in_its_standard_setting": "p4/n", "cell": {"a": 5.766, "b": 5.766, "gamma": 90.0}, "columns": ["element", "x", "y", "height_Å", "moment_within_its_sphere_μB"], "atoms": [["Cr", 0.5, 0.5, -1.388, 0.82], ["Cr", 0.0, 0.0, 1.388, 0.82], ["P", 0.0, 0.5, 0.0, 0.0], ["P", 0.5, 0.0, 0.0, 0.0], ["O", 0.5, 0.5, -2.92, -0.18], ["O", 0.199, 0.5808, -0.903, 0.01], ["O", 0.4192, 0.199, -0.903, 0.01], ["O", 0.5808, 0.801, -0.903, 0.01], ["O", 0.801, 0.4192, -0.903, 0.01], ["O", 0.0808, 0.301, 0.903, 0.01], ["O", 0.301, 0.9192, 0.903, 0.01], ["O", 0.699, 0.0808, 0.903, 0.01], ["O", 0.9192, 0.699, 0.903, 0.01], ["O", 0.0, 0.0, 2.92, -0.18]], "relaxed_in": "r²SCAN+U+rVV10 (U = 1 eV on Cr)"}, "bulk_crystal": {"origin_choice": 2, "cell": {"a": 5.863, "c": 4.436}, "sites": [["Cr", "2c", 0.25, 0.25, 0.3004], ["P", "2a", 0.25, 0.75, 0], ["O", "2c", 0.25, 0.25, 0.6479], ["O", "8g", 0.0499, 0.6801, 0.798]], "relaxed_in": "r²SCAN+U+rVV10 (U = 1 eV on Cr)", "starting_structure": "a calculated one from the Materials Project"}}, "ground_state": {"method": "r²SCAN+U+rVV10", "program": "dft", "energy_above_hull_meV_per_atom": 37, "magnetic_order": "ferromagnetic"}, "notes_on_the_results": {"notes": ["The layer's gap comes out indirect, with its valence top at a point near k = (0.43, 0.37) and its conduction bottom at M, but by under 0.1 eV, too little for the method to settle.", "In HSE06, by the DFT code, at the same positions and without spin–orbit coupling, the layer's gap is 3.77 eV. The crystal's gap in HSE06 is 3.37 eV.", "Its electrons with a Hubbard U keep the orbitals that they fill in the crystal.", "The remaining notes are on the crystal's structure and ground state.", "Only estimates put some other structures of this formula higher, so one may still be lower. They rest partly on a stored DFT result in the DFT code's r²SCAN+U, shifted by a fit to the scale of the DFT code's r²SCAN+U+rVV10, and partly on a structure that a learned potential relaxed, and DFT didn't."]}, "run_times": {"this_property": ["r²SCAN+U+rVV10 single point, 3 runs (14 atoms, spin-polarised): from 9 s to 55 s (both of those: 96 k-points) on 4 vCPUs, summing to 1.8 min.", "r²SCAN+U+rVV10 relaxation in a fixed cell, 3 runs (14 atoms, 16 k-points, spin-polarised, cell with vacuum): from 59 s (7 steps) to 3.4 min (6 steps) on 4 vCPUs, summing to 5.7 min.", "r²SCAN+U+rVV10 single point (14 atoms, 16 k-points, spin-polarised, cell with vacuum): 25 s on 4 vCPUs (AMD EPYC).", "r²SCAN+U+rVV10 single point with band energies, 2 runs (14 atoms, 16 k-points, spin-polarised, cell with vacuum): 22 s (bands at 33 k-points) and 44 s (bands at 35 k-points) on 16 vCPUs.", "HSE06 single point with band energies (14 atoms, 16 k-points, bands at 2 k-points, spin-polarised, cell with vacuum): 29 s on 32 vCPUs (Intel Xeon).", "HSE06 single point with band energies (14 atoms, 54 k-points, bands at 4 k-points, spin-polarised): 17 s on 16 vCPUs (AMD EPYC).", "Together these used 69 vCPU-minutes."]}}